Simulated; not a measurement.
{"formula": "NbCoRu2", "space_group": "Amm2", "property": "magnetic moments under pressure", "method": {"name": "r²SCAN, from cells of slightly less and more volume with the shape and atoms relaxed, at 0 K", "program": "dft", "known_error": "In our tests of r²SCAN on three strongly magnetic metals, the net moment's fall with pressure was within 12% of the measured one in two of them, but three times too small in YFe₂, and in 29 crystals whose d ln m/d ln V was 1 or more, another meta-GGA found no magnetic order in half, and typically differed by a factor of two in the rest."}, "notes": ["The remaining notes are on the crystal's structure and ground state.", "r²SCAN puts the magnetic metals Cr, Fe and Co too low in energy beside many of their compounds, so one that has been made can seem unstable, most of all where that element is among its competing phases.", "r²SCAN can give a metal moments that are too large, or that the real one lacks, and can choose the wrong order."], "structure": {"cell": {"a": 4.328, "b": 5.493, "c": 9.363}, "sites": [["Nb", "2a", 0, 0, 0], ["Nb", "2b", 0.5, 0, 0.3272], ["Co", "4d", 0, 0.241, 0.7536], ["Ru", "2a", 0, 0, 0.5019], ["Ru", "2b", 0.5, 0, 0.8256], ["Ru", "4e", 0.5, 0.2453, 0.5845]], "relaxed_in": "r²SCAN", "starting_structure": "a calculated one, made by putting other elements into a structure from the Materials Project or the Crystallography Open Database and relaxing it with the learned potential PET-OMat"}, "values": {"log_moment_slope_with_log_volume": 2.29, "hydrostatic_bulk_modulus_GPa": 240}, "ground_state": {"method": "r²SCAN", "program": "dft", "energy_above_hull_meV_per_atom": 112, "magnetic_order": "antiferromagnetic"}, "notes_on_the_results": {"notes": ["With 2% less and more volume (steps of 0.02 in ln V), and the shape and atoms relaxed, in the same magnetic order, the pressure changes by +5.02 and −4.59 GPa, which is a bulk modulus of 240 GPa. Each 1% of volume changes a by 0.33%, b by 0.36% and c by 0.31%.", "The integral of the spin density's size, which is 0.49 μB per atom, changes by −4.74% when squeezed and by +4.40% when stretched, so d ln m/d ln V is 2.29."]}, "run_times": {"this_property": ["r²SCAN relaxation in a fixed cell, 6 runs (16 atoms, 392 k-points, spin-polarised): from 1.8 min (2 steps) to 4.8 min (5 steps) on 16 vCPUs (Intel Xeon), summing to 19 min."]}}